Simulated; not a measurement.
{"formula": "BaCr2AsO10", "space_group": "P-1", "property": "band gap under pressure", "method": {"name": "r²SCAN, from cells of slightly less and more volume with the shape and atoms relaxed, at 0 K", "program": "dft", "known_error": "In our tests of r²SCAN on nine mostly stiff crystals without moments, the gap's dE/d ln V was on average 1.0 eV from the measured one and its dE/dP 7 meV per GPa, though a soft crystal's error per GPa can be many times that."}, "notes": ["The remaining notes are on the crystal's structure and ground state.", "In a chromate or an alkali metal's vanadate, the gap in r²SCAN can be too wide, as four were by 15 to 23% in our tests."], "caution": "Some of these results are doubtful; see the notes after them.", "structure": {"cell": {"a": 7.413, "b": 7.959, "c": 8.327, "alpha": 119.79, "beta": 92.47, "gamma": 100.44}, "sites": [["Ba", "2i", 0.2189, 0.3435, 0.2911], ["Cr", "2i", 0.0791, 0.7745, 0.201], ["Cr", "2i", 0.2935, 0.8912, 0.7466], ["As", "2i", 0.3542, 0.2841, 0.7235], ["O", "2i", 0.0406, 0.6964, 0.9822], ["O", "2i", 0.1306, 0.3055, 0.7285], ["O", "2i", 0.1437, 0.0134, 0.3202], ["O", "2i", 0.1429, 0.6898, 0.5958], ["O", "2i", 0.2323, 0.6784, 0.2433], ["O", "2i", 0.2004, 0.0184, 0.9248], ["O", "2i", 0.3638, 0.0451, 0.6463], ["O", "2i", 0.4582, 0.3947, 0.9644], ["O", "2i", 0.4479, 0.3875, 0.6111], ["O", "2i", 0.4725, 0.8372, 0.8031]], "relaxed_in": "r²SCAN", "starting_structure": "a calculated one from the Alexandria database"}, "values": {"gap_slope_with_pressure_meV_per_GPa": -16.1, "gap_slope_with_log_volume_eV": 0.55, "least_direct_gap_slope_with_log_volume_eV": 0.42, "hydrostatic_bulk_modulus_GPa": 34.1}, "ground_state": {"method": "r²SCAN", "program": "dft", "energy_above_hull_meV_per_atom": 57, "band_gap_eV": 2.85, "magnetic_order": "none"}, "notes_on_the_results": {"notes": ["With 2% less and more volume (steps of 0.02 in ln V), and the shape and atoms relaxed, the pressure changes by +0.72 and −0.64 GPa, which is a bulk modulus of 34.1 GPa. Each 1% of volume changes a by 0.44%, b by 0.16% and c by 0.45%, and the angles too.", "The r²SCAN gap changes by −12 meV when squeezed and by +10 meV when stretched, so dE/d ln V is 0.55 eV and dE/dP is −16.1 meV per GPa.", "The least direct gap changes by −10 meV when squeezed and by +7 meV when stretched, so its dE/d ln V is 0.42 eV and its dE/dP is −12.4 meV per GPa.", "A slope of under 1 eV in the volume is within the method's error, so even its sign is unsure.", "The remaining notes are on the crystal's structure and ground state.", "The crystal's relaxation moved far from the starting structure."]}, "run_times": {"this_property": ["r²SCAN relaxation in a fixed cell, 9 runs (28 atoms, 120 k-points): from 54 s (4 steps) to 2.2 min (9 steps) on 16 vCPUs (Intel Xeon), summing to 15 min.", "r²SCAN single point with band energies, 3 runs (28 atoms, 3×3×3 k-mesh): from 23 s to 41 s (both of those: bands at 51 k-points) on 16 vCPUs (Intel Xeon), summing to 99 s.", "Together these used 4.4 vCPU-hours."]}}